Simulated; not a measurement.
{"formula": "KBrO4", "space_group": "Pnma", "property": "Bader charges", "method": {"name": "r²SCAN, with Bader's analysis of the density", "program": "our DFT code", "known_error": "In our tests on over 100 crystals, our DFT code's and VASP's mean charges of an element differed by 0.01 e in the median, and by about 0.3 e at most, in perchlorates, where our DFT code's match a calculation with all the electrons."}, "notes": ["A Bader charge is not an oxidation state: in a salt it's usually smaller, and in an alloy it also counts how the atoms share the space.", "Our own script averages the atoms' charges, and gives any maximum of the density on a bond between two like atoms of a non-metal or metalloid to those atoms.", "The remaining notes are on the crystal's structure and ground state.", "The gap in r²SCAN is typically 20 to 30% too narrow, by our tests."], "structure": {"cell": {"a": 8.926, "b": 5.881, "c": 7.492}, "sites": [["K", "4c", 0.1779, 0.25, 0.1615], ["Br", "4c", 0.0719, 0.25, 0.6845], ["O", "4c", 0.2125, 0.25, 0.5474], ["O", "4c", 0.4149, 0.25, 0.9235], ["O", "8d", 0.0815, 0.0259, 0.8111]], "relaxed_in": "r²SCAN", "starting_structure": "a measured one from the Crystallography Open Database"}, "values": {"mean_charges_e": {"K": 0.91, "Br": 2.81, "O": -0.93}, "mean_basin_volumes_Å3": {"K": 19.8, "Br": 9.2, "O": 17.3}}, "ground_state": {"method": "r²SCAN", "program": "our DFT code", "energy_above_hull_meV_per_atom": 260, "magnetic_order": "none"}, "run_times": {"this_property": ["Our DFT code, r²SCAN single point with Bader charges (24 atoms, 120 k-points): 11 s on 16 vCPUs (AMD EPYC)."]}}